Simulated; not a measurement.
{"formula": "ZrPt", "space_group": "Cmcm", "property": "cell", "units": {"volume": "Å³ per atom", "a": "Å", "b": "Å", "c": "Å"}, "notes": ["A calculated cell leaves out zero-point and thermal expansion, unless its method names them.", "The starting structure is a calculated one from the Materials Project, with 4 atoms in the primitive cell.", "A method without structure_from relaxed the crystal itself. Its time sums all of its runs on this crystal, with any search of magnetic orders. A method with structure_from starts from that ground state, whose runs its time leaves out, and so does one with relaxed_again_from, which then relaxes the crystal by its own method. Runs on elements and free atoms, which many crystals share, are mostly left out too. Machines differ, so like runs' times can differ severalfold. K-points are counted before symmetry."], "calculated": {"learned potentials": [{"method": "MACE-MPA-0 (a learned potential that was trained on PBE), at its own relaxed structure and not DFT's", "program": "UPET 0.3.1; MACE 0.3.16; ASE 3.30", "calculation": "a look by learned potentials", "values": {"volume": 19.36}, "vCPU_hours": 0.38, "longest_run": "The learned potentials MACE-MPA-0, PET-MAD, PET-OMat and PET-OMATPES, relaxation in each (16 atoms): 36 s on 4 vCPUs (AMD EPYC)", "time_is_shared_with": ["PET-MAD", "PET-OMATPES", "PET-OMat"]}, {"method": "PET-MAD (a learned potential that was trained on r²SCAN), at its own relaxed structure and not DFT's", "program": "UPET 0.3.1; MACE 0.3.16; ASE 3.30", "calculation": "a look by learned potentials", "values": {"volume": 19.18}, "vCPU_hours": 0.38, "longest_run": "The learned potentials MACE-MPA-0, PET-MAD, PET-OMat and PET-OMATPES, relaxation in each (16 atoms): 36 s on 4 vCPUs (AMD EPYC)", "time_is_shared_with": ["PET-OMATPES", "PET-OMat", "MACE-MPA-0"]}, {"method": "PET-OMat (a learned potential that was trained on PBE), at its own relaxed structure and not DFT's", "program": "UPET 0.3.1; MACE 0.3.16; ASE 3.30", "calculation": "a look by learned potentials", "values": {"volume": 19.3}, "vCPU_hours": 0.38, "longest_run": "The learned potentials MACE-MPA-0, PET-MAD, PET-OMat and PET-OMATPES, relaxation in each (16 atoms): 36 s on 4 vCPUs (AMD EPYC)", "time_is_shared_with": ["PET-MAD", "PET-OMATPES", "MACE-MPA-0"]}, {"method": "PET-OMATPES (a learned potential that was trained on r²SCAN), at its own relaxed structure and not DFT's", "program": "UPET 0.3.1; MACE 0.3.16; ASE 3.30", "calculation": "a look by learned potentials", "values": {"volume": 19.14}, "vCPU_hours": 0.38, "longest_run": "The learned potentials MACE-MPA-0, PET-MAD, PET-OMat and PET-OMATPES, relaxation in each (16 atoms): 36 s on 4 vCPUs (AMD EPYC)", "time_is_shared_with": ["PET-MAD", "PET-OMat", "MACE-MPA-0"]}], "the local density approximation": [{"method": "LDA", "program": "our DFT code", "values": {"volume": 18.32, "a": 3.38, "b": 10.234, "c": 4.236}, "vCPU_hours": 0.082, "longest_run": "Our DFT code, LDA single point with band energies (4 atoms, 576 k-points, bands at 490 k-points): 12 s on 4 vCPUs (AMD EPYC)"}], "GGAs": [{"method": "BLYP", "program": "our DFT code", "values": {"volume": 20.27, "a": 3.553, "b": 10.568, "c": 4.319}, "vCPU_hours": 0.09, "longest_run": "Our DFT code, BLYP single point with band energies (4 atoms, 540 k-points, bands at 446 k-points): 15 s on 4 vCPUs (AMD EPYC)"}, {"method": "PBE", "program": "VASP 6.6.1", "values": {"volume": 19.36, "a": 3.451, "b": 10.413, "c": 4.312}}, {"method": "PBE", "program": "our DFT code", "values": {"volume": 19.36, "a": 3.446, "b": 10.419, "c": 4.315}, "vCPU_hours": 0.082, "longest_run": "Our DFT code, PBE relaxation (4 atoms, 480 k-points, 6 steps): 11 s on 4 vCPUs (AMD EPYC)"}, {"method": "PBEsol", "program": "our DFT code", "values": {"volume": 18.69, "a": 3.396, "b": 10.304, "c": 4.273}, "vCPU_hours": 0.097, "longest_run": "Our DFT code, PBEsol single point with band energies (4 atoms, 576 k-points, bands at 490 k-points): 16 s on 4 vCPUs (AMD EPYC)"}, {"method": "PBEsol", "program": "VASP 6.6.1", "values": {"volume": 18.69, "a": 3.399, "b": 10.302, "c": 4.269}}, {"method": "revPBE", "program": "our DFT code", "values": {"volume": 19.61, "a": 3.463, "b": 10.463, "c": 4.33}, "vCPU_hours": 0.16, "longest_run": "Our DFT code, revPBE relaxation (4 atoms, 2,700 k-points, 6 steps): 23 s on 16 vCPUs (Intel Xeon)"}, {"method": "RPBE", "program": "our DFT code", "values": {"volume": 19.71, "a": 3.47, "b": 10.479, "c": 4.337}, "vCPU_hours": 0.09, "longest_run": "Our DFT code, RPBE relaxation (4 atoms, 480 k-points, 6 steps): 13 s on 4 vCPUs (AMD EPYC)"}], "GGAs with dispersion forces": [{"method": "BEEF-vdW", "program": "VASP 6.6.1", "values": {"volume": 19.54, "a": 3.442, "b": 10.449, "c": 4.347}}, {"method": "optB86b-vdW", "program": "VASP 6.6.1", "values": {"volume": 19.01, "a": 3.423, "b": 10.356, "c": 4.289}}, {"method": "optB88-vdW", "program": "VASP 6.6.1", "values": {"volume": 19.34, "a": 3.463, "b": 10.409, "c": 4.292}}, {"method": "PBE+D3", "program": "our DFT code", "values": {"volume": 18.74, "a": 3.385, "b": 10.318, "c": 4.292}, "vCPU_hours": 0.08, "longest_run": "Our DFT code, PBE+D3 single point with band energies (4 atoms, 576 k-points, bands at 490 k-points): 12 s on 4 vCPUs (AMD EPYC)"}, {"method": "rev-vdW-DF2", "program": "VASP 6.6.1", "values": {"volume": 19.06, "a": 3.429, "b": 10.364, "c": 4.289}}, {"method": "revPBE+D3", "program": "our DFT code", "values": {"volume": 18.44, "a": 3.349, "b": 10.273, "c": 4.289}, "vCPU_hours": 0.15, "longest_run": "Our DFT code, revPBE+D3 relaxation (4 atoms, 3,000 k-points, 5 steps): 23 s on 16 vCPUs (Intel Xeon)"}, {"method": "rVV10", "program": "VASP 6.6.1", "values": {"volume": 19.86, "a": 3.467, "b": 10.506, "c": 4.361}}, {"method": "vdW-DF-cx", "program": "VASP 6.6.1", "values": {"volume": 18.78, "a": 3.404, "b": 10.316, "c": 4.278}}, {"method": "vdW-DF2", "program": "VASP 6.6.1", "values": {"volume": 20.88, "a": 3.574, "b": 10.671, "c": 4.379}}, {"method": "vdW-DF3-opt2", "program": "VASP 6.6.1", "values": {"volume": 19.0, "a": 3.425, "b": 10.354, "c": 4.286}}], "meta-GGAs": [{"method": "LAK", "program": "VASP 6.6.1", "values": {"volume": 19.79, "a": 3.47, "b": 10.509, "c": 4.343}}, {"method": "MS2", "program": "VASP 6.6.1", "values": {"volume": 18.82, "a": 3.41, "b": 10.326, "c": 4.277}}, {"method": "OFR2", "program": "VASP 6.6.1", "values": {"volume": 18.87, "a": 3.432, "b": 10.336, "c": 4.256}}, {"method": "revTPSS", "program": "VASP 6.6.1", "values": {"volume": 18.8, "a": 3.386, "b": 10.327, "c": 4.302}}, {"method": "r²SCAN", "program": "our DFT code", "values": {"volume": 19.14, "a": 3.441, "b": 10.397, "c": 4.28}, "vCPU_hours": 0.17, "longest_run": "Our DFT code, r²SCAN relaxation (4 atoms, 3,000 k-points, 8 steps): 20 s on 16 vCPUs (AMD EPYC)"}, {"method": "r²SCAN", "program": "VASP 6.6.1", "values": {"volume": 19.14, "a": 3.443, "b": 10.398, "c": 4.276}}, {"method": "r²SCAN", "program": "ABINIT 10.8.3", "values": {"volume": 19.14, "a": 3.442, "b": 10.399, "c": 4.279}}, {"method": "r²SCAN+D3", "program": "our DFT code", "values": {"volume": 18.87, "a": 3.416, "b": 10.35, "c": 4.27}, "vCPU_hours": 0.099, "longest_run": "Our DFT code, r²SCAN+D3 relaxation (4 atoms, 3,000 k-points, 7 steps): 11 s on 16 vCPUs (AMD EPYC)"}, {"method": "r²SCAN+D4", "program": "our DFT code", "values": {"volume": 19.03, "a": 3.431, "b": 10.377, "c": 4.275}, "vCPU_hours": 0.15, "longest_run": "Our DFT code, r²SCAN+D4 relaxation (4 atoms, 3,000 k-points, 8 steps): 20 s on 16 vCPUs (AMD EPYC)"}, {"method": "r²SCAN+rVV10", "program": "our DFT code", "values": {"volume": 18.95, "a": 3.422, "b": 10.366, "c": 4.274}, "vCPU_hours": 0.16, "longest_run": "Our DFT code, r²SCAN+rVV10 relaxation (4 atoms, 3,000 k-points, 8 steps): 41 s on 4 vCPUs (Intel Xeon 6975P-C)"}, {"method": "r²SCAN-L", "program": "VASP 6.6.1", "values": {"volume": 19.32, "a": 3.453, "b": 10.412, "c": 4.3}}, {"method": "SCAN", "program": "VASP 6.6.1", "values": {"volume": 18.89, "a": 3.455, "b": 10.316, "c": 4.241}}], "hybrid functionals": [{"method": "B3LYP", "program": "our DFT code", "values": {"volume": 19.71, "a": 3.457, "b": 10.531, "c": 4.331}, "vCPU_hours": 4.2, "longest_run": "Our DFT code, B3LYP relaxation (4 atoms, 315 k-points, 8 steps): 7.3 min on 16 vCPUs (Intel Xeon)"}, {"method": "HSE06", "program": "our DFT code", "values": {"volume": 18.95, "a": 3.386, "b": 10.412, "c": 4.3}, "vCPU_hours": 2.2, "longest_run": "Our DFT code, HSE06 relaxation (4 atoms, 315 k-points, 7 steps): 5.0 min on 16 vCPUs (AMD EPYC)"}, {"method": "HSE06", "program": "VASP 6.6.1", "values": {"volume": 18.89, "a": 3.355, "b": 10.4, "c": 4.331}}, {"method": "HSE06+D3", "program": "our DFT code", "values": {"volume": 18.13, "a": 3.315, "b": 10.273, "c": 4.26}, "vCPU_hours": 2.4, "longest_run": "Our DFT code, HSE06+D3 relaxation (4 atoms, 324 k-points, 6 steps): 4.3 min on 16 vCPUs (AMD EPYC)"}, {"method": "HSEsol", "program": "our DFT code", "values": {"volume": 18.55, "a": 3.359, "b": 10.337, "c": 4.275}, "vCPU_hours": 2.4, "longest_run": "Our DFT code, HSEsol relaxation (4 atoms, 315 k-points, 6 steps): 3.1 min on 16 vCPUs (AMD EPYC)"}, {"method": "PBE0", "program": "our DFT code", "values": {"volume": 18.96, "a": 3.377, "b": 10.423, "c": 4.309}, "vCPU_hours": 5.3, "longest_run": "Our DFT code, PBE0 single point (4 atoms, 315 k-points, spin-polarised): 12 min on 16 vCPUs (AMD EPYC)"}, {"method": "r²SCAN0", "program": "our DFT code", "values": {"volume": 18.87, "a": 3.378, "b": 10.409, "c": 4.293}, "vCPU_hours": 4.3, "longest_run": "Our DFT code, r²SCAN0 relaxation (4 atoms, 315 k-points, 7 steps): 7.2 min on 16 vCPUs (Intel Xeon)"}, {"method": "r²SCANh", "program": "our DFT code", "values": {"volume": 19.02, "a": 3.404, "b": 10.411, "c": 4.293}, "vCPU_hours": 1.7, "longest_run": "Our DFT code, r²SCANh relaxation (4 atoms, 315 k-points, 7 steps): 3.1 min on 16 vCPUs (AMD EPYC)"}]}, "without_a_value": [{"methods": ["AM05 in VASP"], "why": "It gave no result. The electrons did not reach self-consistency."}]}